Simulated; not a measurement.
{"title": "A matched pair for the selective deposition of HfO₂: HfCp(OMe)₃, with AcOH as the inhibitor, on Cu(111) and on HfO₂", "precursor": "HfCp(OMe)₃ [(cyclopentadienyl)trimethoxohafnium]", "inhibitor": "AcOH [acetic acid]", "co-reactant": "H₂O [water]", "series": ["Selective deposition: each precursor, after AcOH [acetic acid], on two surfaces. The first is bare Cu(111), and the second is amorphous HfO₂ with 6.7 OH per nm²", "Selective deposition: HfCp(OMe)₃ [(cyclopentadienyl)trimethoxohafnium], after each inhibitor, on two surfaces. The first is bare Cu(111), and the second is amorphous HfO₂ with 6.7 OH per nm²"], "method": "Plane-wave PAW DFT, on periodic slabs. Learned potentials quenched any glass and proposed the poses and paths, and r²SCAN+rVV10 refined the lowest, so it gives the structures, bond lengths and charges. The other functionals' energies are single points on those structures, with hybrids only where the slab has a gap. A lower pose or path may exist, and only a few sorts of first reaction were searched. On a layer those were up to three sorts at what is left of the surface, and one attack on the inhibitor.", "known_errors": "Such calculations failed our test of whether they predict a measured selectivity. A kinetic rule, which we fixed beforehand, turned their energies into a call of growth on one surface, on the other, or with no selectivity. It was right for 22 of 50 published cases (44%), where always saying “no selectivity” is right for 25. Of the 25 selective cases it got 6 and had 3 backwards, and it called 9 of the other 25 selective. Where all the functionals agreed it was right for 19 of 38. On 24 further cases it got 11, as does that same guess. This tests the slabs, the energies and that rule together, and says nothing of any one energy's accuracy. The simpler comparisons of rates that are given here weren't tested themselves, and neither they nor the methods' agreement should be read as a forecast of whether or where a film grows. Each surface is one small, ideal patch, which is taken to stay as it is. A rate is that of the most reactive site that was found, however scarce, so a face with few such sites can seem as reactive as one with many. Steps, grain boundaries, dirt, later reactions, the precursor's decomposition in the gas and the growth of nuclei are left out, so a ratio of first steps' rates isn't a film's selectivity. This method's transition states missed our check against measurements: r²SCAN+rVV10 put 18 of 19, mostly of small molecules on silicon and metals, lower against the gas than experiments do, and was off by 0.38 eV on average (76% of their mean size, or 3.7 decades in a rate at 250 °C), and rev-vdW-DF2 by 0.30 eV (59%). A second check judged r²SCAN+rVV10's mean errors by pass marks that we fixed beforehand. Its measurements are mostly of small molecules, and its desorptions mostly of weakly bound ones, near 200 K. The 55 free-energy barriers to desorption from metals were 22% off, mostly too high, which passes, but is no better than guessing one value for all (rev-vdW-DF2 was 30% off, mostly too low, and misses). Without Au and Ag r²SCAN+rVV10's error is 32%, which would miss. The 31 on bare oxides and graphite were 18% off, which passes (rev-vdW-DF2 was 29% off, and misses). The 20 prefactors of desorption were 1.5 decades off, mostly too high, which only just passes, but is no better than guessing one value for all. The 16 free-energy barriers to a first reaction on metals were 26% off, mostly too low, which misses (rev-vdW-DF2 was 26% off, mostly too low, and misses). The 14 free-energy barriers to a layer's decomposition on metals were 51% off, mostly too high, which misses, and is no better than guessing one value for all (rev-vdW-DF2 was 50% off, and misses). The worst was four times too high, in a perfect layer that left its fragments no free site, and 3 more layers gave no value. The 10 chances that a precursor reacts at a collision were 4.2 decades off, too high in 8, which misses, and is no better than guessing one value for all (rev-vdW-DF2 was 4.0 decades off, too high in 8, and misses). About half of those references are our estimates from the dose that saturates a face, whereas the calculation is for its best site. The 12 chances that H₂ or CH₄ reacts at a collision with a metal were 1.6 decades off, too high in 12, which passes (rev-vdW-DF2 was 1.0 decades off, too high in 10, and passes). The 43 full layers' densities were 27% off, which misses. On metals the outcome was right for 42 of 43 molecules that react on heating, and 18 of 27 that leave whole, which misses. Another 5 of its slowest cases hadn't ended. No rate was checked for a precursor of Mo, Ru or Hf, on a native oxide, or for any precursor on a layer.", "definitions": "Energies are electronic ones, in eV, with no zero-point term. A binding energy, a top and a reaction energy count from the surface and the molecule apart, and are negative where they lie lower. A reaction's top is its highest saddle, or what stands in for one, and its products may lie higher still. Its barrier is that top above the whole molecule's bound state, as it's given. No barrier was searched between that state and the gas or a path's start, so the desorption barrier is taken as the binding's size. A reaction's values are those of the site where its path was followed, and its product may lie lower at another. A table of the fastest reaction's rates takes each method's own fastest at each temperature. But on a layer each reaction's way in from the gas was followed too, and gives the top where it's the harder step. A layer's loss counts from the intact layer, with any co-reactant apart. It's that of one of the better-held molecules, so a weaker one may go sooner, and the last ones later. A method that has no value for it is given r²SCAN+rVV10's in the fates. Those and the uptakes are a freshly dosed layer's, before any co-reactant. A star marks what is bound to the surface, and ·H a molecule or ligand that has taken up a hydrogen.", "rates": {"about": "Rates are by transition-state theory, from each named method's energies on r²SCAN+rVV10's structures, with a value for each temperature. The spread is the range of the methods' logarithms. rev-vdW-DF2 and optB88-vdW are close kin, so their agreement shows little. Gases are ideal, with their translation, rigid rotation, symmetry number and spin. Calculated vibrations are r²SCAN+rVV10's harmonic ones, of the whole molecule and of the surface's light atoms that it engages. A small imaginary one counts as real, and any under 50 cm⁻¹ is raised to that. Estimated vibrations come from a rule of ours, which turns a gas's rigid motions into soft vibrations and is fitted to calculated ones, so their prefactors are only typical ones. On 919 calculated states, most of them outside that fit, it misses the free energy's thermal part by 12% on average (about 13-fold in a rate at 280 °C), and by far more with bulky ligands, so it's shifted to match a like calculated state where there is one. For a bulky precursor that is bonded or reacting on an insulator's layer, that shift instead comes from fits of ours to how tightly its structure is held, made on about 4,000 calculated states. With each face left out in turn, they miss those states' thermal part by 5% on average (about threefold in a rate at 250 °C). They're less sure in the most crowded states, and at a top that is no saddle. On a conductor's layer the same fits are used, and are less sure, since they were made on insulators. They're corrected there by half of their mean miss on the clean face, for that precursor or else for others. Every site is taken to cover 0.2 nm², to match the calculated one, to ignore its neighbours and to trap each molecule that strikes it while it's empty. Desorption follows from that by detailed balance. “At once” marks a constant over kT/h, about 10¹³ s⁻¹, where this theory fails and no spread is given. A reaction's rate is how fast an unreacted site is converted for good, if that were its only reaction. A product can fall back until its by-product leaves, or until a further step uses it up, which is assumed to take a second. Only the time that a site spends unreacted is counted, so a rate can exceed that step's. A reaction with no barrier, whose product lies below the bound molecule, is taken straight from the gas, with no wait as that molecule, so its rate is an upper limit. A layer's group that leaves as a molecule counts as lost only once it's in the gas. An H atom that splits off an arriving molecule on a metal is assumed not to return. The rate includes the wait for a molecule, so it can't exceed the collisions, and methods that all reach that limit may still differ on the barrier. Tunnelling, other conformers and a weakly bound molecule's free gliding are left out, so the spread isn't the whole error. These are single steps on an ideal face, and not rates of growth.", "celsius": [150, 250, 350], "pressures_Pa": {"precursor": 10, "inhibitor": 100, "co-reactant": 100}}, "surfaces": {"Cu(111)": {"is": "bare Cu(111)", "work_function_eV": {"r²SCAN+rVV10": 4.93}}, "HfO₂": {"is": "amorphous HfO₂ with 6.7 OH per nm²", "note": "This is one patch of 1.2 nm² of one glass, whose sites differ from each other and from other patches'.", "slab's_band_edges_from_the_vacuum_eV": {"r²SCAN+rVV10": {"highest_filled": -5.69, "lowest_empty": -1.4}, "HSE06-D3(BJ)": {"highest_filled": -6.39, "lowest_empty": -1.07}}}}, "precursor_on_the_clean_surfaces": {"Cu(111)": {"cell": "0.88 nm², 64 atoms before the gas, 4×4 k-points and 540 eV", "whole_molecule": {"held_by": "2 bonds between its Hf and the face's Cu and 2 bonds between its O and the face's Cu", "shortest_distances_Å": {"its Hf to the face's Cu": 2.89, "its O to the face's Cu": 2.01}, "its_most_stretched_bond": "Hf–O, by 8%", "bader_charge_of_the_bound_molecule_e": -0.11, "binding_energy_eV": {"r²SCAN+rVV10": -1.34, "rev-vdW-DF2": -0.82, "optB88-vdW": -1.05, "spread": "0.52 eV (39%)"}, "vibrations": "calculated", "desorption": {"log10_prefactor_per_second_at_250_C": 20.2, "log10_rate_constant_per_second": {"r²SCAN+rVV10": [5.1, 8.0, 10.0], "rev-vdW-DF2": [11.3, 13.0, "at once"], "optB88-vdW": [8.6, 10.8, 12.3], "spread": [6.2, 5.0, null]}}}, "fastest_reaction_by_r²SCAN+rVV10_at_250_C": {"equation": "HfCp(OMe)₃ → Hf(OMe)₃* + C₅H₅*", "doubts": ["Some of these results are doubtful; see the notes after them."], "sort": "scission of its Hf–C₅H₅ bond", "lengths_at_its_top_Å": {"Hf–C, parting": 3.68}, "bader_charge_of_the_gas's_atoms_at_its_end_e": 0.06, "reaction_energy_eV": {"r²SCAN+rVV10": -1.65, "rev-vdW-DF2": -1.14, "optB88-vdW": -1.29, "spread": "0.51 eV (31%)"}, "vibrations": "calculated", "log10_prefactor_per_second_at_250_C": 12.6, "notes_on_the_results": {"doubts": ["On its path the molecule comes near its periodic image, so the values include that contact."]}}, "other_reactions": [{"equation": "HfCp(OMe)₃ → Hf(C₅H₅)(OMe)₂* + OMe*", "doubts": ["Some of these results are doubtful; see the notes after them."], "r²SCAN+rVV10": {"reaction_energy_eV": -1.08}, "notes_on_the_results": {"doubts": ["At 250 °C its product mostly falls back.", "On its path the molecule comes near its periodic image, so the values include that contact.", "Its reaction energy is that of a lower form of the product, to which no way was calculated."]}}, {"equation": "HfCp(OMe)₃ → C₈H₁₃HfO₃* + H*, by C–H scission", "doubts": ["Some of these results are doubtful; see the notes after them."], "r²SCAN+rVV10": {"reaction_energy_eV": -1.22}, "notes_on_the_results": {"doubts": ["On its path the molecule comes near its periodic image, so the values include that contact.", "Its reaction energy is that of a lower form of the product, to which no way was calculated."]}}]}, "HfO₂": {"whole_molecule": {"held_by": "2 bonds between its O and the face's Hf, 2 bonds between its Hf and the face's O and 2 hydrogen bonds between its O and the face's H", "shortest_distances_Å": {"its O to the face's Hf": 2.15, "its Hf to the face's O": 2.15, "its O to the face's H": 1.72}, "its_most_stretched_bond": "Hf–O, by 13%", "bader_charge_of_the_bound_molecule_e": 0.02, "binding_energy_eV": {"r²SCAN+rVV10": -2.9, "rev-vdW-DF2": -2.28, "optB88-vdW": -2.66, "HSE06-D3(BJ)": -2.79, "ωB97M-V": -3.03, "spread": "0.75 eV (26%)"}, "vibrations": "calculated", "desorption": {"log10_prefactor_per_second_at_250_C": 24.8, "log10_rate_constant_per_second": {"r²SCAN+rVV10": [-8.3, -2.0, 2.3], "rev-vdW-DF2": [-0.9, 4.0, 7.3], "optB88-vdW": [0.3, 4.3], "HSE06-D3(BJ)": [-6.9, -0.8, 3.3], "ωB97M-V": [-9.8, -3.2, 1.3]}}}, "fastest_reaction_by_r²SCAN+rVV10_at_250_C": {"equation": "O–H* + HfCp(OMe)₃ → O–Hf(C₅H₅)(OMe)₂* + MeOH", "sort": "exchange of its OMe with the face's O–H", "lengths_at_its_top_Å": {"O–H, parting": 1.33, "H–O, forming": 1.14, "Hf–O, forming": 2.13}, "reaction_energy_with_the_by_product_in_the_gas_eV": {"r²SCAN+rVV10": -1.42, "rev-vdW-DF2": -1.11, "optB88-vdW": -1.35, "HSE06-D3(BJ)": -1.52, "ωB97M-V": -1.5, "spread": "0.41 eV (29%)"}, "the_same_with_the_product_settled_to_a_lower_form_which_the_rates_do_not_use_eV": {"r²SCAN+rVV10": -1.6, "rev-vdW-DF2": -1.27, "optB88-vdW": -1.51, "HSE06-D3(BJ)": -1.71, "ωB97M-V": -1.67, "spread": "0.44 eV (27%)"}, "vibrations": "calculated", "log10_prefactor_per_second_at_250_C": 13.7, "notes_on_the_results": {"doubts": ["A neighbouring proton served, and at the path's end its group hasn't got the reacting group's own in return."]}}, "other_reactions": [{"equation": "O–H* + HfCp(OMe)₃ → O–Hf(OMe)₃* + CpH", "r²SCAN+rVV10": {"reaction_energy_with_the_by_product_in_the_gas_eV": -1.61, "the_same_with_the_product_settled_to_a_lower_form_which_the_rates_do_not_use_eV": -1.75}}, {"equation": "HfCp(OMe)₃ → Hf(C₅H₅)(OMe)₂* + OMe*", "r²SCAN+rVV10": {"reaction_energy_eV": -2.4}, "notes_on_the_results": {"doubts": ["At 250 °C its product mostly falls back.", "A path with a saddle 0.42 eV lower was passed over, for its poorer product or its other stages."]}}]}}, "inhibitor_on_the_clean_surfaces": {"Cu(111)": {"cell": "0.88 nm², 64 atoms before the gas, 4×4 k-points and 540 eV", "whole_molecule": {"held_by": "1 bond between its O and the face's Cu", "shortest_distances_Å": {"its O to the face's Cu": 2.08}, "bader_charge_of_the_bound_molecule_e": -0.03, "binding_energy_eV": {"r²SCAN+rVV10": -0.67, "rev-vdW-DF2": -0.47, "optB88-vdW": -0.52, "spread": "0.20 eV (30%)"}, "vibrations": "calculated", "desorption": {"log10_prefactor_per_second_at_250_C": 16.1, "log10_rate_constant_per_second": {"r²SCAN+rVV10": [9.0, 10.4, 11.3], "rev-vdW-DF2": [11.4, 12.3, 12.9], "optB88-vdW": [10.8, 11.8, 12.5], "spread": [2.4, 1.9, 1.6]}}}, "fastest_reaction_by_r²SCAN+rVV10_at_250_C": {"equation": "AcOH → OAc* + H*, by O–H scission", "doubts": ["Some of these results are doubtful; see the notes after them."], "sort": "scission of its O–H bond", "lengths_at_its_top_Å": {"O–H, parting": 1.51}, "bader_charge_of_the_gas's_atoms_at_its_end_e": -0.95, "reaction_energy_eV": {"r²SCAN+rVV10": -1.16, "rev-vdW-DF2": -0.72, "optB88-vdW": -0.79, "spread": "0.44 eV (38%)"}, "vibrations": "calculated", "log10_prefactor_per_second_at_250_C": 13.1, "notes_on_the_results": {"doubts": ["By r²SCAN+rVV10 at 250 °C its H could return within a second, so its rate holds only if that H is carried off."]}}, "other_reactions": [{"equation": "AcOH → C₂H₃O₂* + H*, by C–H scission", "r²SCAN+rVV10": {"reaction_energy_eV": -0.23}}]}, "HfO₂": {"whole_molecule": {"held_by": "1 bond between its O and the face's Hf and 1 hydrogen bond between its H and the face's O", "shortest_distances_Å": {"its O to the face's Hf": 2.34, "its H to the face's O": 1.51}, "its_most_stretched_bond": "O–H, by 7%", "bader_charge_of_the_bound_molecule_e": -0.03, "binding_energy_eV": {"r²SCAN+rVV10": -1.33, "rev-vdW-DF2": -1.14, "optB88-vdW": -1.29, "HSE06-D3(BJ)": -1.31, "ωB97M-V": -1.31, "spread": "0.19 eV (14%)"}, "vibrations": "calculated", "desorption": {"log10_prefactor_per_second_at_250_C": 17.5, "log10_rate_constant_per_second": {"r²SCAN+rVV10": [2.5, 7.3], "rev-vdW-DF2": [4.8, 7.2, 8.9], "optB88-vdW": [3.0, 5.8, 7.7], "HSE06-D3(BJ)": [2.8, 5.6, 7.5], "ωB97M-V": [2.7, 5.6, 7.5]}}}, "fastest_reaction_by_r²SCAN+rVV10_at_250_C": {"equation": "OH* + AcOH → OAc* + H₂O", "sort": "condensation of its O–H with the face's O–H group", "lengths_at_its_top_Å": {"O–H, parting": 1.2, "H–O, forming": 1.23, "Hf–O, forming": 2.49}, "reaction_energy_with_the_by_product_in_the_gas_eV": {"r²SCAN+rVV10": -0.66, "rev-vdW-DF2": -0.55, "optB88-vdW": -0.63, "HSE06-D3(BJ)": -0.63, "ωB97M-V": -0.67, "spread": "0.12 eV (18%)"}, "desorption_barrier_of_the_by_product_eV": {"r²SCAN+rVV10": 0.53, "rev-vdW-DF2": 0.41, "optB88-vdW": 0.46, "HSE06-D3(BJ)": 0.51, "ωB97M-V": 0.46, "spread": "0.12 eV (23%)"}, "vibrations": "calculated and estimated", "log10_prefactor_per_second_at_250_C": 13.1}, "other_reactions": [{"equation": "AcOH → OAc* + H*, by O–H scission", "r²SCAN+rVV10": {"reaction_energy_eV": -1.57}, "notes_on_the_results": {"doubts": ["No barrier was found.", "At 250 °C its product mostly falls back."]}}]}}, "inhibitor_layers": {"Cu(111)": {"form": "a layer of C₂H₃O₂ from AcOH, held by O–Cu bonds (AcOH → C₂H₃O₂* + ½ H₂)", "molecules_in_the_cell": 10, "molecules_per_nm2": 6.7, "height_Å": 4.5, "bonds_to_the_face": {"O–Cu": {"for_each_molecule": 2.2, "mean_Å": 2.01}}, "share_of_the_face_hidden_from_above": 0.97, "widest_opening_from_above_Å": 0.6, "widest_opening_with_one_missing_Å": 2.1, "energy_of_adding_the_first_eV": {"r²SCAN+rVV10": -0.81, "rev-vdW-DF2": -0.52, "optB88-vdW": -0.62, "spread": "0.29 eV (36%)"}, "loss_by_heat": {"equation": "C₂H₃O₂* → C₂H₃O* + O*", "doubts": ["An acid's layer on a metal may also decompose by C–H scission, which wasn't searched, and so may go far sooner than this.", "Some of these results are doubtful; see the notes after them."], "reaction_energy_eV": {"r²SCAN+rVV10": 2.23, "rev-vdW-DF2": 2.28, "optB88-vdW": 2.32, "spread": "0.09 eV (4%)"}, "vibrations": "calculated and estimated", "log10_rate_of_crossing_its_top_per_molecule_per_second": {"r²SCAN+rVV10": [-14.0, -8.8, -5.3], "rev-vdW-DF2": [-14.0, -8.8, -5.3], "optB88-vdW": [-14.5, -9.2, -5.6], "spread": [0.5, 0.4, 0.3]}, "notes_on_the_results": {"doubts": ["By r²SCAN+rVV10 at 250 °C its product mostly falls back, so its rate of crossing is an upper limit on its decomposing by this path.", "In C₂H₃O₂* → C₂H₃O* + O* nothing was followed to the gas. Its products lie where the path ended, which may be far above their lowest places. So the molecule may decompose nearly as fast as it crosses that top.", "At the top of C₂H₃O₂* → CH₃* + CO₂ one of the face's Cu atoms is pulled 3.0 Å out of it. The top's energy includes that, so it isn't the reaction's on a flat face."]}}, "loss_by_H₂O": {"equation": "C₂H₃O₂* + H₂O → AcOH + OH*", "doubts": ["Some of these results are doubtful; see the notes after them."], "reaction_energy_with_the_by_product_in_the_gas_eV": {"r²SCAN+rVV10": 0.68, "rev-vdW-DF2": 0.58, "optB88-vdW": 0.72, "spread": "0.14 eV (21%)"}, "vibrations": "calculated", "log10_rate_per_molecule_per_second": {"r²SCAN+rVV10": [-0.4, 0.9, 1.3], "rev-vdW-DF2": [-1.0, -0.6, -0.3], "optB88-vdW": [-1.1, -0.4, -0.1], "spread": [0.7, 1.5, 1.6]}, "notes_on_the_results": {"doubts": ["This is of H₂O's binding. The face has rearranged under the bound molecule, in that 2 of its Cu–O bonds parted. The binding includes that, and no barrier to it was searched for."]}}}, "HfO₂": {"height_Å": 2.2, "bonds_to_the_face": {"C–Hf": {"for_each_molecule": 0.2, "mean_Å": 2.74}, "O–Hf": {"for_each_molecule": 2.4, "mean_Å": 2.26}}, "share_of_the_face_hidden_from_above": 0.95, "widest_opening_with_one_missing_Å": 1.4, "energy_of_adding_the_first_eV": {"r²SCAN+rVV10": -0.66, "rev-vdW-DF2": -0.55, "optB88-vdW": -0.63, "HSE06-D3(BJ)": -0.63, "ωB97M-V": -0.67, "spread": "0.12 eV (18%)"}, "loss_by_H₂O": {"equation": "C₂H₃O₂* + H₂O → AcOH + OH*", "doubts": ["Where a top has no imaginary vibration, its softest one is taken as the reaction's.", "Some of these results are doubtful; see the notes after them."], "reaction_energy_with_the_by_product_in_the_gas_eV": {"r²SCAN+rVV10": 0.88, "rev-vdW-DF2": 0.72, "optB88-vdW": 0.86, "ωB97M-V": 0.97}, "vibrations": "calculated", "log10_rate_per_molecule_per_second": {"r²SCAN+rVV10": [-5.6, -4.2, -3.2], "rev-vdW-DF2": [-6.4, -4.9, -3.8], "optB88-vdW": [-5.7, -4.3, -3.3], "HSE06-D3(BJ)": [-6.5, -5.0, -3.9], "ωB97M-V": [-6.0, -4.5, -3.5], "spread": [0.9, 0.7]}, "notes_on_the_results": {"doubts": ["Another proposed path, which might be lower, came to nothing in DFT.", "Its top has no imaginary vibration among the atoms that were moved, so it's very flat, or needs more of the face to move.", "The layer is crowded, in that its weakest molecule gains 0.8 eV less than a lone one in r²SCAN+rVV10. Any one molecule's loss can relieve that, so a fast loss may only thin the layer."]}}, "notes_on_the_results": {"doubts": ["At 200 °C, with the inhibitor at 100 Pa and what it gives off at 0.1 Pa, this layer's free energy is about 0.3 eV a cell above that of a layer of 7 molecules, by r²SCAN+rVV10 and a lone molecule's thermal terms. So it would fill only with more of the inhibitor, or less of that gas."]}}}, "precursor_on_a_full_layer": {"Cu(111)": {"cell": "1.48 nm², with 178 atoms in the slab and its layer, 2×2 k-points and a cutoff of 540 eV", "not_searched": ["The clean face's reaction HfCp(OMe)₃ → C₈H₁₃HfO₃* + H*, by C–H scission wasn't searched here.", "The products of scission of its Hf–C₅H₅ bond didn't keep their bonds as DFT relaxed them."], "whole_molecule": {"held_by": "no bond or hydrogen bond, going by distances", "shortest_distances_Å": {"its C to an inhibitor's H": 2.59}, "height_of_its_Hf_above_the_undisturbed_layer's_highest_heavy_atom_Å": 3.6, "bader_charge_of_the_bound_molecule_e": 0.0, "binding_energy_eV": {"r²SCAN+rVV10": -0.5, "rev-vdW-DF2": -0.38, "optB88-vdW": -0.62, "spread": "0.24 eV (48%)"}, "vibrations": "estimated", "desorption": {"log10_rate_constant_per_second": {"r²SCAN+rVV10": ["at once", "at once", "at once"], "rev-vdW-DF2": ["at once", "at once", "at once"], "optB88-vdW": [12.3, "at once", "at once"]}}}, "fastest_reaction_by_r²SCAN+rVV10_at_250_C": {"equation": "HfCp(OMe)₃ → Hf(C₅H₅)(OMe)₂* + OMe*", "doubts": ["Some of these results are doubtful; see the notes after them."], "sort": "scission of its Hf–OMe bond", "lengths_at_its_top_Å": {"Hf–O, parting": 3.09}, "vibrations": "estimated", "log10_prefactor_per_second_at_250_C": 7.6, "notes_on_the_results": {"doubts": ["Its saddle wasn't followed down to the reactants and the products.", "The search moved inhibitors by up to 3.2 Å across the face, and the energies include that. No barrier to those moves was calculated, so the layer may block more than this shows."]}}}}, "precursor_on_a_layer_with_one_molecule_missing": {"Cu(111)": {"cell": "1.48 nm², with 171 atoms in the slab and its layer, 2×2 k-points and a cutoff of 540 eV", "not_searched": ["The clean face's reaction HfCp(OMe)₃ → C₈H₁₃HfO₃* + H*, by C–H scission wasn't searched here.", "The products of scission of its Hf–C₅H₅ bond didn't keep their bonds as DFT relaxed them."], "whole_molecule": {"held_by": "no bond or hydrogen bond, going by distances", "shortest_distances_Å": {"its Hf to an inhibitor's H": 3.04}, "height_of_its_Hf_above_the_undisturbed_layer's_highest_heavy_atom_Å": 2.4, "bader_charge_of_the_bound_molecule_e": 0.0, "binding_energy_eV": {"r²SCAN+rVV10": -0.82, "rev-vdW-DF2": -0.63, "optB88-vdW": -0.94, "spread": "0.31 eV (38%)"}, "vibrations": "estimated", "desorption": {"log10_prefactor_per_second_at_250_C": 18.3, "log10_rate_constant_per_second": {"r²SCAN+rVV10": [9.9, 11.5, 12.6], "rev-vdW-DF2": [12.2, "at once", "at once"], "optB88-vdW": [8.5, 10.4, 11.6], "spread": [3.7, null, null]}}}, "fastest_reaction_by_r²SCAN+rVV10_at_250_C": {"equation": "HfCp(OMe)₃ → Hf(C₅H₅)(OMe)₂* + OMe*", "doubts": ["Some of these results are doubtful; see the notes after them."], "sort": "scission of its Hf–OMe bond", "lengths_at_its_top_Å": {"Hf–O, parting": 2.94}, "vibrations": "estimated", "log10_prefactor_per_second_at_250_C": 7.6, "notes_on_the_results": {"doubts": ["By r²SCAN+rVV10 at 250 °C its product mostly falls back, so its rate rests on the assumed further step, and would be higher if that is quicker, as when its parts move apart on the metal or one of them desorbs.", "The search moved inhibitors by up to 5.0 Å across the face, and the energies include that. No barrier to those moves was calculated, so the layer may block more than this shows."]}}, "other_reactions": [{"equation": "[C₂H₃O₂]* + HfCp(OMe)₃ → OMe* + [C₂H₃O₂]Hf(C₅H₅)(OMe)₂*, where the inhibitor's group is in square brackets", "notes_on_the_results": {"doubts": ["At 250 °C its product mostly falls back."]}}]}, "HfO₂": {"doubts": ["Some of these results are doubtful; see the notes after them."], "not_searched": ["The clean face's reaction HfCp(OMe)₃ → Hf(C₅H₅)(OMe)₂* + OMe* wasn't searched here."], "whole_molecule": {"held_by": "no bond or hydrogen bond, going by distances", "shortest_distances_Å": {"its Hf to an inhibitor's H": 3.13}, "height_of_its_Hf_above_the_undisturbed_layer's_highest_heavy_atom_Å": 1.1, "bader_charge_of_the_bound_molecule_e": 0.01, "binding_energy_eV": {"r²SCAN+rVV10": -0.91, "rev-vdW-DF2": -0.64, "optB88-vdW": -0.97, "HSE06-D3(BJ)": -0.84, "ωB97M-V": -1.07, "spread": "0.43 eV (47%)"}, "vibrations": "estimated", "desorption": {"log10_prefactor_per_second_at_250_C": 18.3, "log10_rate_constant_per_second": {"r²SCAN+rVV10": [8.9, 10.7, 11.9], "rev-vdW-DF2": [12.1, "at once", "at once"], "optB88-vdW": [8.1, 10.1, 11.4], "HSE06-D3(BJ)": [9.7, 11.4, 12.5], "ωB97M-V": [6.9, 9.1, 10.6], "spread": [5.2, null, null]}}}, "fastest_reaction_by_r²SCAN+rVV10_at_250_C": {"equation": "O–H* + HfCp(OMe)₃ → O–Hf(C₅H₅)(OMe)₂* + MeOH", "doubts": ["Some of these results are doubtful; see the notes after them."], "sort": "exchange of its OMe with the face's O–H", "lengths_at_its_top_Å": {"O–H, parting": 1.15, "H–O, forming": 1.27, "Hf–O, forming": 2.64}, "reaction_energy_with_the_by_product_in_the_gas_eV": {"r²SCAN+rVV10": -0.32, "rev-vdW-DF2": 0.22, "optB88-vdW": -0.17, "HSE06-D3(BJ)": -0.03, "ωB97M-V": -0.72, "spread": "0.94 eV (294%)"}, "desorption_barrier_of_the_by_product_eV": {"r²SCAN+rVV10": 0.44, "rev-vdW-DF2": 0.31, "optB88-vdW": 0.44, "HSE06-D3(BJ)": 0.33, "ωB97M-V": 0.3, "spread": "0.14 eV (32%)"}, "vibrations": "calculated and estimated", "log10_prefactor_per_second_at_250_C": 7.0, "notes_on_the_results": {"doubts": ["Its saddle wasn't followed down to the reactants and the products.", "Other bonds changed too, or an inhibitor was pushed up, and the energies include that."]}}, "other_reactions": [{"equation": "O–H* + HfCp(OMe)₃ → O–Hf(OMe)₃* + CpH", "doubts": ["Some of these results are doubtful; see the notes after them."], "r²SCAN+rVV10": {"reaction_energy_with_the_by_product_in_the_gas_eV": -0.28}, "notes_on_the_results": {"doubts": ["Its saddle wasn't followed down to the reactants and the products.", "The search drew one of the face's own O atoms 2.7 Å up, and the energies include that. No barrier to that was calculated.", "The search drew one of the face's own O atoms 2.3 Å up in the products, and the energies include that. No barrier to that was calculated.", "Other bonds changed too, or an inhibitor was pushed up, and the energies include that."]}}, {"equation": "[C₂H₃O₂]* + HfCp(OMe)₃ → OMe* + [C₂H₃O₂]Hf(C₅H₅)(OMe)₂*, where the inhibitor's group is in square brackets", "doubts": ["Some of these results are doubtful; see the notes after them."], "notes_on_the_results": {"doubts": ["Its saddle wasn't followed down to the reactants and the products."]}}], "notes_on_the_results": {"doubts": ["Other bonds changed too, or an inhibitor was pushed up, and the energies include that."]}}}, "run_times": {"about": "Measured hours of all the calculations that this pair draws on, most of which other records share. A card is a GPU.", "programs": ["dft", "dft", "PET-MAD-S 1.6.0", "dft-python", "simple-dftd3 1.7"], "r²SCAN+rVV10": {"core_hours": 2751.47}, "rev-vdW-DF2": {"core_hours": 252.94}, "optB88-vdW": {"core_hours": 284.03}, "HSE06-D3(BJ)": {"core_hours": 158.86, "card_hours": 0.16}, "ωB97M-V": {"core_hours": 544.0, "card_hours": 0.33}, "searches, and other runs": {"core_hours": 1288.96, "card_hours": 0.43}}}